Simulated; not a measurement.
{"material": "Pb(001) on Pd₂Si(11−21) (Fe₂P structure)", "family": "metal films on silicides and a germanide", "design": {"metal": "Pb(001)", "substrate": "Pd2Si(11-21)"}, "interface": "Pb(001) on Pd₂Si(11−21) (Fe₂P structure)", "metal_structure": "fcc", "model": "A clean film on a clean face, at 0 K. It is strained to a common cell with at least six of its atoms to a layer, and never to a smaller one or a multiple of that, even where the two lattices match, so it usually meets the face at many different sites. The work of adhesion is the work to part them, or twice the metal's surface energy if that is less. The contact angle follows from it by the Young–Dupré equation.", "method": "r²SCAN+rVV10 with PAW at 450 eV, in the DFT code. The learned potential PET-MAD searched for the face's reconstruction and the film's placing, and DFT relaxed the lowest that it found, with the ceramic's lower half held and the film's outer layers rigid. There is no dipole correction. Each material's crystal and surface energy, and an insulator's band edges, were calculated once beforehand, and aren't among this design's timed runs.", "check_against_measurements": {"summary": "No measurement of wetting was found for these crystals, so the values are unchecked. On insulating oxides and halides, the same method's changes were 0.73 J/m² off, against 0.84 for predicting none.", "properties": {}}, "work_of_adhesion_J_per_m2": 0.93, "work_to_part_J_per_m2": 1.46, "work_to_part_before_sides_relax_J_per_m2": 1.68, "work_to_part_by_PET_MAD_J_per_m2": 1.15, "given_back_as_sides_relax_J_per_m2": {"film": 0.14, "ceramic": 0.08}, "contact_angle_degrees": 0, "metal_surface_energy_J_per_m2": 0.47, "ceramic_surface_energy_mean_of_both_faces_J_per_m2": 1.76, "first_layer_above_highest_ceramic_atom_angstrom": 2.09, "first_layer_to_nearest_ceramic_atom": {"Pb–Si": {"least_angstrom": 2.88, "mean_angstrom": 3.25, "film_atoms": 9, "film_atoms_near_the_least": 4, "near_means_within_angstrom": 0.35}, "Pb–Pd": {"least_angstrom": 2.77, "mean_angstrom": 2.89, "film_atoms": 9, "film_atoms_near_the_least": 8, "near_means_within_angstrom": 0.35}}, "in_the_top_angstrom_of_a_cell_of_the_bare_face": "3 Si and 6 Pd", "area_angstrom2": 106.2, "film_principal_strains": [0.0311, -0.0671], "angle_as_laid_between_film_shortest_in_plane_bond_and_face_shortest_repeat_degrees": 13.3, "k_mesh": [4, 2, 1], "crystals": ["Pd₂Si is indexed in P-62m, with a = 6.460 Å, c = 3.479 Å, as DFT relaxed it. It started from the Crystallography Open Database's entry 9017376, which PET-MAD relaxed first."], "structure_relaxed_by_PET_MAD": {"cell_angstrom": [[-1.195, 7.239, 0.0], [-14.675, 0.0, 0.0], [0.0, 0.0, 29.259]], "elements": ["Si", "Si", "Pd", "Pd", "Pd", "Pd", "Pd", "Pd", "Pd", "Pd", "Pd", "Pd", "Pd", "Pd", "Si", "Si", "Si", "Si", "Si", "Si", "Pd", "Pd", "Pd", "Pd", "Pd", "Pd", "Pd", "Pd", "Pd", "Pd", "Pd", "Pd", "Si", "Si", "Si", "Si", "Si", "Si", "Pd", "Pd", "Pd", "Pd", "Pd", "Pd", "Pd", "Pd", "Pd", "Pd", "Pd", "Pd", "Si", "Si", "Si", "Si", "Si", "Si", "Pd", "Pd", "Pd", "Pd", "Pd", "Pd", "Pd", "Pd", "Pd", "Pd", "Pd", "Pd", "Si", "Si", "Si", "Si", "Pb", "Pb", "Pb", "Pb", "Pb", "Pb", "Pb", "Pb", "Pb", "Pb", "Pb", "Pb", "Pb", "Pb", "Pb", "Pb", "Pb", "Pb", "Pb", "Pb", "Pb", "Pb", "Pb", "Pb", "Pb", "Pb", "Pb", "Pb", "Pb", "Pb", "Pb", "Pb", "Pb", "Pb", "Pb", "Pb"], "positions_angstrom": [[-2.716, 5.429, 5.525], [-10.053, 5.429, 5.525], [-1.208, 7.215, 5.5], [-8.545, 7.215, 5.5], [-5.595, 2.074, 5.972], [-12.932, 2.074, 5.972], [-5.034, 4.941, 5.963], [-12.371, 4.941, 5.963], [-2.824, 3.063, 5.966], [-10.161, 3.063, 5.966], [-2.591, 0.247, 6.527], [-9.928, 0.247, 6.527], [-7.85, 4.726, 6.533], [-15.187, 4.726, 6.533], [-0.731, 2.037, 6.469], [-8.068, 2.037, 6.469], [-6.381, 6.849, 6.421], [-13.719, 6.849, 6.421], [-4.485, 3.353, 7.716], [-11.822, 3.353, 7.716], [-2.925, 5.198, 7.933], [-10.262, 5.198, 7.933], [-7.305, 0.107, 8.315], [-14.642, 0.107, 8.315], [-6.812, 2.895, 8.343], [-14.149, 2.895, 8.343], [-4.584, 0.98, 8.31], [-11.921, 0.98, 8.31], [-2.254, 2.586, 8.727], [-9.591, 2.586, 8.727], [-5.613, 5.437, 8.727], [-12.95, 5.437, 8.727], [-3.669, 7.206, 8.978], [-11.006, 7.206, 8.978], [-0.825, 4.793, 8.978], [-8.162, 4.793, 8.978], [-6.213, 1.373, 10.152], [-13.54, 1.347, 10.141], [-4.627, 3.243, 10.249], [-11.948, 3.222, 10.233], [-2.773, 5.288, 10.746], [-10.117, 5.294, 10.771], [-1.167, 0.846, 10.842], [-8.516, 0.872, 10.839], [-7.454, 6.248, 10.731], [-14.791, 6.214, 10.767], [-7.389, 3.422, 11.068], [-14.695, 3.397, 11.07], [-3.942, 0.586, 10.965], [-11.273, 0.527, 10.96], [-5.27, 5.317, 11.314], [-12.634, 5.273, 11.347], [-2.506, 2.825, 11.311], [-9.853, 2.84, 11.38], [-1.621, 6.557, 12.73], [-8.969, 6.578, 12.692], [-6.097, 1.204, 12.686], [-13.416, 1.178, 12.674], [-4.64, 3.585, 13.16], [-11.934, 3.525, 13.089], [-3.992, 6.382, 13.112], [-11.346, 6.311, 13.168], [-1.883, 4.209, 13.209], [-9.217, 4.246, 13.288], [-6.746, 5.654, 13.384], [-14.109, 5.646, 13.515], [-1.333, 1.466, 13.655], [-8.728, 1.461, 13.654], [-7.041, 3.29, 13.489], [-14.356, 3.255, 13.497], [-3.714, 1.358, 13.278], [-11.091, 1.272, 13.272], [-11.347, 7.145, 15.957], [-14.855, 7.889, 15.614], [-18.245, 8.578, 16.235], [-21.546, 9.295, 15.746], [-25.141, 10.362, 15.994], [-13.762, 11.339, 15.805], [-17.162, 11.915, 15.974], [-19.417, 5.32, 15.617], [-22.795, 6.224, 15.85], [-10.345, 5.068, 18.68], [-13.736, 5.885, 18.556], [-17.076, 6.609, 18.577], [-20.547, 7.332, 18.564], [-23.89, 8.267, 18.579], [-12.685, 9.082, 18.406], [-15.965, 9.9, 18.43], [-19.501, 10.689, 18.516], [-22.813, 11.42, 18.33], [-11.515, 7.008, 21.282], [-14.909, 7.813, 21.282], [-18.303, 8.617, 21.282], [-21.696, 9.422, 21.282], [-25.09, 10.226, 21.282], [-13.809, 11.03, 21.282], [-17.203, 11.835, 21.282], [-19.402, 5.4, 21.282], [-22.796, 6.204, 21.282], [-10.368, 4.997, 23.759], [-13.762, 5.802, 23.759], [-17.156, 6.606, 23.759], [-20.549, 7.41, 23.759], [-23.943, 8.215, 23.759], [-12.662, 9.019, 23.759], [-16.056, 9.824, 23.759], [-19.45, 10.628, 23.759], [-22.844, 11.432, 23.759]]}, "structure_relaxed_by_DFT": {"cell_angstrom": [[-1.195, 7.239, 0.0], [-14.675, 0.0, 0.0], [0.0, 0.0, 29.259]], "elements": ["Si", "Si", "Pd", "Pd", "Pd", "Pd", "Pd", "Pd", "Pd", "Pd", "Pd", "Pd", "Pd", "Pd", "Si", "Si", "Si", "Si", "Si", "Si", "Pd", "Pd", "Pd", "Pd", "Pd", "Pd", "Pd", "Pd", "Pd", "Pd", "Pd", "Pd", "Si", "Si", "Si", "Si", "Si", "Si", "Pd", "Pd", "Pd", "Pd", "Pd", "Pd", "Pd", "Pd", "Pd", "Pd", "Pd", "Pd", "Si", "Si", "Si", "Si", "Si", "Si", "Pd", "Pd", "Pd", "Pd", "Pd", "Pd", "Pd", "Pd", "Pd", "Pd", "Pd", "Pd", "Si", "Si", "Si", "Si", "Pb", "Pb", "Pb", "Pb", "Pb", "Pb", "Pb", "Pb", "Pb", "Pb", "Pb", "Pb", "Pb", "Pb", "Pb", "Pb", "Pb", "Pb", "Pb", "Pb", "Pb", "Pb", "Pb", "Pb", "Pb", "Pb", "Pb", "Pb", "Pb", "Pb", "Pb", "Pb", "Pb", "Pb", "Pb", "Pb"], "positions_angstrom": [[-2.716, 5.429, 5.525], [-10.053, 5.429, 5.525], [-1.208, 7.215, 5.5], [-8.545, 7.215, 5.5], [-5.595, 2.074, 5.972], [-12.932, 2.074, 5.972], [-5.034, 4.941, 5.963], [-12.371, 4.941, 5.963], [-2.824, 3.063, 5.966], [-10.161, 3.063, 5.966], [-2.591, 0.247, 6.527], [-9.928, 0.247, 6.527], [-7.85, 4.726, 6.533], [-15.187, 4.726, 6.533], [-0.731, 2.037, 6.469], [-8.068, 2.037, 6.469], [-6.381, 6.849, 6.421], [-13.719, 6.849, 6.421], [-4.485, 3.353, 7.716], [-11.822, 3.353, 7.716], [-2.925, 5.198, 7.933], [-10.262, 5.198, 7.933], [-7.305, 0.107, 8.315], [-14.642, 0.107, 8.315], [-6.812, 2.895, 8.343], [-14.149, 2.895, 8.343], [-4.584, 0.98, 8.31], [-11.921, 0.98, 8.31], [-2.254, 2.586, 8.727], [-9.591, 2.586, 8.727], [-5.613, 5.437, 8.727], [-12.95, 5.437, 8.727], [-3.669, 7.206, 8.978], [-11.006, 7.206, 8.978], [-0.825, 4.793, 8.978], [-8.162, 4.793, 8.978], [-6.207, 1.369, 10.133], [-13.541, 1.351, 10.131], [-4.596, 3.228, 10.218], [-11.94, 3.226, 10.226], [-2.781, 5.305, 10.748], [-10.204, 5.394, 10.777], [-1.166, 0.876, 10.805], [-8.514, 0.936, 10.835], [-7.49, 6.252, 10.715], [-14.809, 6.23, 10.753], [-7.308, 3.452, 11.064], [-14.684, 3.414, 11.059], [-3.944, 0.534, 10.955], [-11.269, 0.484, 10.928], [-5.294, 5.291, 11.272], [-12.671, 5.265, 11.342], [-2.492, 2.841, 11.295], [-9.785, 2.948, 11.22], [-1.632, 6.55, 12.693], [-8.996, 6.588, 12.675], [-6.118, 1.209, 12.618], [-13.394, 1.196, 12.648], [-4.668, 3.589, 13.088], [-11.976, 3.584, 13.082], [-4.027, 6.362, 13.099], [-11.396, 6.362, 13.184], [-1.908, 4.2, 13.193], [-9.23, 4.229, 13.19], [-6.766, 5.639, 13.323], [-14.13, 5.607, 13.431], [-1.34, 1.436, 13.571], [-8.683, 1.435, 13.715], [-7.051, 3.278, 13.514], [-14.382, 3.228, 13.503], [-3.732, 1.368, 13.248], [-11.002, 1.405, 13.131], [-11.335, 7.14, 15.924], [-14.816, 7.814, 15.546], [-18.272, 8.536, 16.122], [-21.516, 9.254, 15.688], [-25.209, 10.398, 15.917], [-13.802, 11.387, 15.783], [-17.216, 11.91, 15.938], [-19.455, 5.257, 15.567], [-22.803, 6.232, 15.759], [-10.402, 5.055, 18.587], [-13.765, 5.832, 18.44], [-17.108, 6.582, 18.414], [-20.566, 7.317, 18.473], [-23.869, 8.257, 18.49], [-12.735, 9.04, 18.182], [-15.95, 9.848, 18.247], [-19.557, 10.675, 18.407], [-22.818, 11.401, 18.15], [-11.468, 7.026, 21.032], [-14.862, 7.83, 21.032], [-18.256, 8.634, 21.032], [-21.65, 9.439, 21.032], [-25.043, 10.243, 21.032], [-13.762, 11.048, 21.032], [-17.156, 11.852, 21.032], [-19.355, 5.417, 21.032], [-22.749, 6.221, 21.032], [-10.321, 5.015, 23.509], [-13.715, 5.819, 23.509], [-17.109, 6.623, 23.509], [-20.502, 7.428, 23.509], [-23.896, 8.232, 23.509], [-12.615, 9.037, 23.509], [-16.009, 9.841, 23.509], [-19.403, 10.645, 23.509], [-22.797, 11.45, 23.509]]}, "work_of_adhesion_is_capped": "The calculated work to part is larger than the metal's own work of cohesion, so the work of adhesion is the latter. The work to part is the interface's, and a margin of under about 0.1 J/m² doesn't settle which would break first.", "notes_on_the_results": {"warnings": ["The ceramic's top, from which the height is taken, is at its highest Pd, and 0.23 Å above the bare face's. Of the atoms in its outer 1 Å, 4 of 12 Pd have risen by 0.15 to 0.30 Å and 3 of 6 Si have sunk by 0.11 to 0.21 Å. The rest have kept their heights within 0.1 Å."]}, "run_times": ["search of a film's placings with PET-MAD (108 atoms): 72 s on 16 vCPUs (AMD EPYC).", "r²SCAN+rVV10 relaxation of a slab, 5 runs (36 to 108 atoms): 65 to 1,224 s each on 16 vCPUs (AMD EPYC, Intel Xeon)."]}